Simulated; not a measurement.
{"formula": "Ca3Ir2Si3", "space_group": "Cmcm", "property": "Bader charges", "method": {"name": "r²SCAN, with Bader's analysis of the density", "program": "our DFT code", "known_error": "In our tests on over 100 crystals, our DFT code's and VASP's mean charges of an element differed by 0.01 e in the median, and by about 0.3 e at most, in perchlorates, where our DFT code's match a calculation with all the electrons."}, "notes": ["Sites are numbered by element in the order of the structure's list, and are given only where an element's atoms differ by 0.05 e or more.", "A Bader charge is not an oxidation state: in a salt it's usually smaller, and in an alloy it also counts how the atoms share the space.", "Our own script averages the atoms' charges, and gives any maximum of the density on a bond between two like atoms of a non-metal or metalloid to those atoms.", "Electrons between the atoms, as in an electride, count as an atom's unless the density has a maximum there.", "The values leave out spin–orbit coupling."], "values": {"mean_charges_e": {"Ca": 1.38, "Ir": -2.22, "Si": 0.1}, "charges_of_unlike_sites_e": {"Si1": -0.61, "Si2": 0.46}, "mean_basin_volumes_Å3": {"Ca": 14.0, "Ir": 29.4, "Si": 21.3}}, "structure": {"cell": {"a": 4.21, "b": 10.872, "c": 14.387}, "sites": [["Ca", "4c", 0, 0.1333, 0.25], ["Ca", "8f", 0, 0.4329, 0.1092], ["Ir", "8f", 0, 0.2844, 0.6056], ["Si", "4c", 0, 0.8305, 0.25], ["Si", "8f", 0, 0.1638, 0.038]], "relaxed_in": "r²SCAN", "starting_structure": "a calculated one from the Alexandria database"}, "ground_state": {"method": "r²SCAN", "program": "our DFT code", "energy_above_hull_meV_per_atom": 71, "magnetic_order": "none"}, "run_times": {"this_property": ["Our DFT code, r²SCAN single point with Bader charges (16 atoms, 288 k-points): 29 s on 16 vCPUs (Intel Xeon)."]}}